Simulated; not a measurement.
{"formula": "C3H4KN7O", "space_group": "P2_1", "property": "Seebeck coefficient against doping and temperature", "of": {"carriers": "electrons"}, "method": {"name": "Boltzmann equation at a constant relaxation time, on HSE06's bands with spin–orbit coupling, as our own script fitted them to its levels and r²SCAN's", "program": "The DFT code and BoltzTraP2 26.3.1", "known_error": "In our only tests with gaps over 1 eV in r²SCAN, on three oxides and TiCoSb, whose gaps reach 2.2 eV, it fell short of all 14 measured coefficients, typically by a third. Our checks add no k-points between the lines that a note describes, so a value can occasionally be off by several times what they show, above all where many bands cross near an edge, as in a supercell."}, "notes": ["Each mass is that of one parabolic band with as many electrons and the same conductivity or Seebeck coefficient.", "The values without an axis are for grains of all orientations side by side. In so low a symmetry the axes are the conductivity's principal ones, which are found anew at each doping and temperature.", "While one sign of carrier conducts, the coefficient depends on how the relaxation time changes with energy, and not on its length. The second set of values has scattering in proportion to the density of states, which in doped crystals missed measurements by more, nearly always falling short, and sometimes had the wrong sign.", "The highest power factor is sought among the dopings of 10¹⁷ to 10²¹ per cm³ that give the coefficient the carriers' own sign, and leave the Fermi level within 0.5 eV of the gap.", "Doping only moves the Fermi level in the static crystal's bands, which is crude at 10²¹ per cm³. Phonon drag and polarons are left out, and whether the crystal can be so doped or so heated isn't calculated.", "The remaining notes are on the crystal's structure and ground state.", "The gap in r²SCAN+rVV10 is typically 20 to 30% too narrow, by our tests."], "caution": "Some of these results are doubtful; see the notes after them.", "values": {"net_doping_per_cm3": [1e+18, 1e+19, 1e+20, 1e+21], "seebeck_coefficient_microvolt_per_K": {"300 K": [-671, -473, -278, -112], "600 K": [-756, -558, -360, -169], "900 K": [-785, -587, -388, -189]}, "seebeck_coefficient_with_scattering_by_density_of_states_microvolt_per_K": {"300 K": [-607, -409, -214, -47], "600 K": [-700, -502, -304, -117], "900 K": [-746, -548, -350, -154]}, "seebeck_coefficient_by_axis_microvolt_per_K": {"best conducting": {"300 K": [-675, -477, -282, -116], "600 K": [-769, -571, -374, -190], "900 K": [-805, -606, -408, -211]}, "second": {"300 K": [null, null, null, null], "600 K": [null, null, null, -174], "900 K": [-784, -586, -387, -183]}, "third": {"300 K": [-687, -489, -295, -136], "600 K": [null, null, null, null], "900 K": [null, null, null, null]}}, "conductivity_over_relaxation_time_1e18_per_ohm_m_s": {"300 K": [0.0052, 0.052, 0.5, 3.8], "600 K": [0.0031, 0.031, 0.31, 2.6], "900 K": [0.0022, 0.022, 0.22, 1.9]}, "conductivity_over_relaxation_time_by_axis_1e18_per_ohm_m_s": {"best conducting": {"300 K": [0.0061, 0.061, 0.59, 4.6], "600 K": [0.0039, 0.039, 0.38, 3.4], "900 K": [0.003, 0.03, 0.29, 2.7]}, "second": {"300 K": [null, null, null, null], "600 K": [null, null, null, 2.5], "900 K": [0.002, 0.02, 0.2, 1.8]}, "third": {"300 K": [0.004, 0.039, 0.39, 3.2], "600 K": [0.0027, 0.027, null, null], "900 K": [null, null, null, null]}}, "fermi_level_above_the_conduction_band_bottom_eV": {"300 K": [-0.14, -0.08, -0.02, 0.06], "600 K": [-0.35, -0.23, -0.11, 0.02], "900 K": [-0.58, -0.4, -0.22, -0.03]}, "conductivity_mass_in_electron_masses": {"300 K": [5.4, 5.5, 5.6, 7.4], "600 K": [8.9, 9.0, 9.1, 11], "900 K": [13, 13, 13, 15]}, "seebeck_mass_in_electron_masses": {"300 K": [4.0, 4.0, 4.0, 4.1], "600 K": [3.8, 3.8, 3.8, 3.6], "900 K": [3.2, 3.2, 3.2, 2.9]}, "highest_power_factor_over_relaxation_time_1e10_W_per_m_K2_s": {"300 K": 5.3, "600 K": 7.6, "900 K": 6.9}, "doping_at_that_power_factor_per_cm3": {"300 K": 5e+20, "600 K": 8e+20, "900 K": 9e+20}, "seebeck_coefficient_at_that_power_factor_microvolt_per_K": {"300 K": -161, "600 K": -187, "900 K": -199}, "gap_of_these_bands_eV": 5.26}, "structure": {"cell": {"a": 3.61, "b": 12.369, "c": 7.589, "beta": 94.21}, "sites": [["K", "2a", 0.0134, 0, 0.165], ["C", "2a", 0.2068, 0.7942, 0.8429], ["C", "2a", 0.3597, 0.142, 0.8106], ["C", "2a", 0.3934, 0.7506, 0.0027], ["O", "2a", 0.4762, 0.5459, 0.5735], ["N", "2a", 0.038, 0.3092, 0.4167], ["N", "2a", 0.0788, 0.4017, 0.3354], ["N", "2a", 0.0725, 0.895, 0.8292], ["N", "2a", 0.1398, 0.739, 0.6923], ["N", "2a", 0.3669, 0.2399, 0.738], ["N", "2a", 0.4906, 0.6449, 0.024], ["N", "2a", 0.4778, 0.8116, 0.1445], ["H", "2a", 0.2544, 0.2661, 0.6133], ["H", "2a", 0.2491, 0.0714, 0.7418], ["H", "2a", 0.3308, 0.5062, 0.4805], ["H", "2a", 0.3495, 0.6145, 0.5917]], "relaxed_in": "r²SCAN+rVV10", "starting_structure": "a measured one from the Crystallography Open Database"}, "ground_state": {"method": "r²SCAN+rVV10", "program": "dft", "energy_above_hull_meV_per_atom": 187, "magnetic_order": "none"}, "notes_on_the_results": {"notes": ["The electrons are so heavy that they may hop rather than move in bands, which the calculation assumes.", "The bands are r²SCAN's, corrected by a fit to HSE06's own levels at 38 k-points. Near the edges the fit misses a point that is left out of it by about 2 meV, on average.", "The bands have a gap of 5.26 eV.", "The sums count the calculated bands' states within 1.2 eV of the band edges, with BoltzTraP2's limit on the Fermi function's argument (fd._FD_XMAX) set to 60. For the second set, our script finds the mean squared velocity at each energy in bins of 0.005 meV, on up to eight randomly shifted k-meshes.", "BoltzTraP2 interpolated the bands from 161 k-points that symmetry leaves distinct, and misses further points near the edges by about 1 meV. The crystal's lattice planes lie up to 12.4 Å apart, so each k-point near a band edge was put on a line of 12 across the zone, at right angles to those planes. As a check, the sums were repeated with lines of half as many, and with a Fourier series that is smoother from one line to the next, each time with other random shifts. That changes the given tables of Seebeck coefficients and conductivities by 5% or less, with a coefficient's size taken as at least 86 μV/K and at most 500. Any that it changes by over 5%, or doesn't give, is null, as is an axis's coefficient wherever its conductivity is. So is any mass or power factor that rests on one, or itself changes by over 10%, or whose best doping isn't settled."]}, "run_times": {"this_property": ["r²SCAN single point (32 atoms, 30 k-points): 23 s on 4 vCPUs (AMD EPYC).", "r²SCAN single point (32 atoms, 135 k-points): 18 s on 16 vCPUs (AMD EPYC).", "r²SCAN single point with band energies, 3 runs (32 atoms, 30 k-points): from 11 s (bands at 21 k-points) to 26 s (bands at 100 k-points) on 16 vCPUs (AMD EPYC), summing to 50 s.", "r²SCAN+SOC single point with band energies, 3 runs (32 atoms, 30 k-points): from 20 s (bands at 8 k-points) to 1.8 min (bands at 36 k-points) on 16 vCPUs, summing to 3.2 min.", "Gaussian-process model of a hybrid's correction to the bands, 3 runs: 1 to 2 s each on 4 vCPUs (Intel Xeon), summing to 4 s.", "HSE06+SOC single point with band energies, 2 runs (32 atoms, 12 k-points, light settings): 3.0 min (bands at 18 k-points) and 3.7 min (bands at 12 k-points) on 16 vCPUs (AMD EPYC).", "r²SCAN+SOC single point with band energies, 2 runs (32 atoms, 30 k-points): 1.7 min (bands at 60 k-points) and 1.8 min (bands at 61 k-points) on 16 vCPUs (Intel Xeon).", "BoltzTraP2, band interpolation and Boltzmann transport, 3 runs (32 atoms, 16 bands): from 23 s (161 irreducible k-points) to 27 s (92 irreducible k-points) on 4 vCPUs (Intel Xeon), summing to 73 s.", "Together these used 4.0 vCPU-hours."]}}